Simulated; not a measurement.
{"formula": "CaCu2P2", "space_group": "P4/nmm", "property": "optical response and colour of a metal", "method": {"name": "r²SCAN", "program": "dft", "known_error": "In our tests on 21 metals, its reflectance near 633 nm missed the measured one by 4 percentage points in the median, but by 19 to 28 in copper, TiN and AuAl₂, and in an earlier test by 38 in VN."}, "notes": ["The spectrum is that of independent particles, without local fields or spin–orbit coupling. The free electrons' damping isn't calculated, but taken as 0.1 eV. The transitions between bands are smeared by 0.1 eV, and their lifetimes, which would smooth peaks and dips, are left out.", "A reflectance is a flat surface's at normal incidence, and the colour is that of its mirror reflection in daylight. They and ε are means over polarisations. The film is free-standing and has that mean ε, and the sunlight is AM1.5G. The sphere is far smaller than the wavelength, and a value for a range is a mean over photon energy. The dip is the lowest clear local minimum from 390 to 750 nm, and its place is only rough.", "r²SCAN puts the filled d bands of Cu too high, so any transitions from them begin too low, in a true metal by some tenths of an eV.", "The lowest plasmon is taken as the first energy at which ε₁ rises through zero with an ε₂ under 2, or under 5 if that zero is sharp. The strongest peak of energy loss can lie far higher. Over 8 eV ε₁ often grazes zero, so the plasmon can be many eV wide, and another zero could have counted. Its energy hasn't been tested against measurement."], "structure": {"origin_choice": 2, "cell": {"a": 4.012, "c": 9.761}, "sites": [["Ca", "2c", 0.25, 0.25, 0.246], ["Cu", "2a", 0.75, 0.25, 0], ["Cu", "2c", 0.25, 0.25, 0.6289], ["P", "2b", 0.75, 0.25, 0.5], ["P", "2c", 0.25, 0.25, 0.8644]], "relaxed_in": "r²SCAN", "starting_structure": "a calculated one from the Alexandria database"}, "values": {"unscreened_plasma_energy_of_free_electrons_eV": 4.59, "least_unscreened_plasma_energy_over_polarisations_eV": 2.36, "polarisation_of_plasmon_and_onset": "across c", "lowest_plasmon_eV": 16.75, "interband_onset_eV": null, "reflectance_percent": {"450 nm": 36, "550 nm": 31, "633 nm": 35, "650 nm": 39}, "permittivity_at_633_nm": {"ε1": 4.6, "ε2": 4.2}, "dip_in_reflectance": {"wavelength_nm": 570, "reflectance_percent": 30}, "interband_ε2": {"0.5 eV": 43, "0.75 eV": 19, "1 eV": 14, "1.25 eV": 8.7, "1.5 eV": 5.4, "2 eV": 4.0, "3 eV": 12, "5 eV": 9.0}, "colour_CIELAB": {"L*": 63, "a*": 3, "b*": -6, "C*": 7}, "sunlight_absorbed_by_an_opaque_piece_percent": 50, "daylight_through_a_10_nm_film_percent": 50, "width_of_hyperbolic_range_eV": 0.66, "absorption_of_a_small_sphere_in_water_um2_per_um3": {"400 to 700 nm": 15, "700 to 1350 nm": 7.6}, "mean_interband_ε2_from_800_to_2500_nm": 15}, "ground_state": {"method": "r²SCAN", "program": "dft", "energy_above_hull_meV_per_atom": 44, "magnetic_order": "none"}, "notes_on_the_results": {"notes": ["The free electrons' plasma energy is 4.59 eV (5.4 across c and 2.4 along c). The plasmon is given for light polarised across c, where the crystal conducts best. That polarisation's ε₁ first rises through zero at 2.01 eV, but with an ε₂ of 4.7 that is too damped to count as a plasmon. With such a loss a zero counts only if its width is under a fifth of its energy, and this one's width is 0.59 eV. The lowest zero that is sharp, or has little loss, is the plasmon at 16.75 eV.", "Up to 8 eV, the mean ε₂ of the transitions between bands has local peaks of 14 at 3.5 eV and 7.5 at 7.3 eV. For light polarised across c, the ε₂ of the transitions between bands is already over 1 at 0.3 eV, the lowest energy that is looked at, so no onset is given. A clear window, in which it stays under 1 just above the plasmon, is looked for only where the plasmon lies under 5 eV.", "At 633 nm, by axis, ε is −0.89 + 4.7i across c and 16 + 3.3i along c.", "Between 0.5 and 5 eV, a small sphere of it in water absorbs with its most prominent peak at 1.85 eV, where its cross-section for each volume is 28 μm² per μm³ and ε is −2.9 + 4.8i for the polarisation that absorbs most. By 5 eV that cross-section has risen further, to 54. The sphere's plasmon needs ε₁ near −3.5 and a small ε₂.", "From 1.08 eV to 1.74 eV the crystal is hyperbolic: ε₁ is negative for one polarisation and positive for another, and in both larger in size than ε₂. The loss matters least at 1.32 eV, where ε is −18 + 11i across c and 8.3 + 2.5i along c. Its lower end is set by the positive ε₁, and just beyond it ε is 3.6 + 3.7i along c. Its upper end is set by the negative ε₁, and just beyond it ε is −5.0 + 5.2i across c.", "The remaining notes are on the crystal's structure and ground state.", "Another structure of this formula, one from the Materials Project in space group I4/mmm, lies 24 meV per atom below the crystal."]}, "run_times": {"this_property": ["r²SCAN single point with independent-particle optics (10 atoms, 384 k-points, 192-point k-mesh for the optics, 118 bands, k·p interpolation between the k-points): 63 s on 4 vCPUs (Intel Xeon)."]}}